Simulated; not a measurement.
{"formula": "Y2NiIrIn4", "space_group": "Amm2", "property": "optical response and colour of a metal", "method": {"name": "r²SCAN", "program": "dft", "known_error": "In our tests on 21 metals, its reflectance near 633 nm missed the measured one by 4 percentage points in the median, but by 19 to 28 in copper, TiN and AuAl₂, and in an earlier test by 38 in VN."}, "notes": ["The spectrum is that of independent particles, without local fields or spin–orbit coupling. The free electrons' damping isn't calculated, but taken as 0.1 eV. The transitions between bands are smeared by 0.1 eV, and their lifetimes, which would smooth peaks and dips, are left out.", "A reflectance is a flat surface's at normal incidence, and the colour is that of its mirror reflection in daylight. They and ε are means over polarisations. The film is free-standing and has that mean ε, and the sunlight is AM1.5G. The sphere is far smaller than the wavelength, and a value for a range is a mean over photon energy.", "The lowest plasmon is taken as the first energy at which ε₁ rises through zero with an ε₂ under 2, or under 5 if that zero is sharp. The strongest peak of energy loss can lie far higher. Over 8 eV ε₁ often grazes zero, so the plasmon can be many eV wide, and another zero could have counted. Its energy hasn't been tested against measurement."], "values": {"unscreened_plasma_energy_of_free_electrons_eV": 3.8, "least_unscreened_plasma_energy_over_polarisations_eV": 3.29, "polarisation_of_plasmon_and_onset": "along b", "lowest_plasmon_eV": 12.76, "interband_onset_eV": null, "reflectance_percent": {"450 nm": 49, "550 nm": 51, "633 nm": 52, "650 nm": 53}, "permittivity_at_633_nm": {"ε1": 0.8, "ε2": 19}, "interband_ε2": {"0.5 eV": 52, "0.75 eV": 33, "1 eV": 31, "1.25 eV": 22, "1.5 eV": 21, "2 eV": 18, "3 eV": 14, "5 eV": 8.4}, "colour_CIELAB": {"L*": 77, "a*": 1, "b*": 2, "C*": 2}, "sunlight_absorbed_by_an_opaque_piece_percent": 45, "daylight_through_a_10_nm_film_percent": 26, "width_of_hyperbolic_range_eV": 0.0, "absorption_of_a_small_sphere_in_water_um2_per_um3": {"400 to 700 nm": 16, "700 to 1350 nm": 5.9}, "mean_interband_ε2_from_800_to_2500_nm": 29}, "structure": {"cell": {"a": 7.568, "b": 4.323, "c": 10.373}, "sites": [["Y", "2a", 0, 0, 0], ["Y", "2b", 0.5, 0, 0.1394], ["Ni", "2a", 0, 0, 0.2821], ["Ir", "2b", 0.5, 0, 0.852], ["In", "4c", 0.1931, 0, 0.7104], ["In", "4c", 0.2932, 0, 0.4235]], "relaxed_in": "r²SCAN", "starting_structure": "a calculated one from the Open Quantum Materials Database"}, "ground_state": {"method": "r²SCAN", "program": "dft", "energy_above_hull_meV_per_atom": 8, "magnetic_order": "none"}, "notes_on_the_results": {"notes": ["The free electrons' plasma energy is 3.80 eV (3.3 along a, 4.4 along b and 3.7 along c). The plasmon is given for light polarised along b, where the crystal conducts best. That polarisation's ε₁ first rises through zero at 2.46 eV, but with an ε₂ of 11 that is too damped to count as a plasmon. The lowest zero that is sharp, or has little loss, is the plasmon at 12.76 eV.", "For light polarised along b, the ε₂ of the transitions between bands is already over 1 at 0.3 eV, the lowest energy that is looked at, so no onset is given. A clear window, in which it stays under 1 just above the plasmon, is looked for only where the plasmon lies under 5 eV.", "At 633 nm, by axis, ε is 1.4 + 18i along a, −2.7 + 15i along b and 3.6 + 23i along c. Depending on the polarisation, it reflects 50% along a, 53% along b and 53% along c, a contrast of 3 points.", "The absorption of a small sphere of it in water has no strong, clear peak between 0.5 and 5 eV, but rises to 63 μm² per μm³ by 5 eV. The sphere's plasmon needs ε₁ near −3.5 and a small ε₂.", "From 0.72 eV to 4.74 eV, ε₁ is negative for one polarisation and positive for another. But to count as hyperbolic it has to be larger in size than ε₂ in both, and no such range is 0.05 eV wide. Within that stretch it comes nearest at 3.91 eV, where ε is −2.3 + 8.9i along a, 2.4 + 9.6i along b and −1.1 + 12i along c."]}, "run_times": {"this_property": ["r²SCAN single point with independent-particle optics (8 atoms, 400 k-points, 200-point k-mesh for the optics, 125 bands, k·p interpolation between the k-points): 2.3 min on 4 vCPUs (AMD EPYC)."]}}